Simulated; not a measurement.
{"formula": "Y3CuGa12", "space_group": "P4/mmm", "property": "electric field gradients and quadrupole couplings", "method": {"name": "r²SCAN", "program": "dft", "known_error": "In our tests on 74 crystals, 83 quadrupole couplings of various elements lay typically 10% from the measured ones, and within 25% four times in five, though small ones can be far off."}, "notes": ["The gradients are for atoms at rest. Vzz is the tensor's principal value of largest size. A coupling is the size of eQVzz/h, for the isotope's tabulated quadrupole moment Q (Stone, IAEA, INDC(NDS)-0833, 2021). A site's number counts its element's sites in the structure's order."], "caution": "Some of these results are doubtful; see the notes after them.", "values": {"sites": {"Y1": {"Vzz_1e21_V_per_m2": 0.88, "asymmetry": 0.0}, "Y2": {"Vzz_1e21_V_per_m2": 1.69, "asymmetry": 0.0}, "Cu": {"Vzz_1e21_V_per_m2": -0.23, "asymmetry": 0.0, "Vzz_axis": "along c", "isotope": "63Cu", "quadrupole_coupling_size_MHz": 1.25, "highest_NQR_line_MHz": 0.625}, "Ga1": {"Vzz_1e21_V_per_m2": 8.24, "asymmetry": 0.0, "isotope": "69Ga", "quadrupole_coupling_size_MHz": 34.1, "highest_NQR_line_MHz": 17.0}, "Ga2": {"Vzz_1e21_V_per_m2": -3.87, "asymmetry": 0.0, "isotope": "69Ga", "quadrupole_coupling_size_MHz": 16.0, "highest_NQR_line_MHz": 8.0}, "Ga3": {"Vzz_1e21_V_per_m2": 7.02, "asymmetry": 0.0, "isotope": "69Ga", "quadrupole_coupling_size_MHz": 29.0, "highest_NQR_line_MHz": 14.5}, "Ga4": {"Vzz_1e21_V_per_m2": 5.4, "asymmetry": 0.58, "isotope": "69Ga", "quadrupole_coupling_size_MHz": 22.3, "highest_NQR_line_MHz": 11.8}, "Ga5": {"Vzz_1e21_V_per_m2": 3.08, "asymmetry": 0.07, "isotope": "69Ga", "quadrupole_coupling_size_MHz": 12.7, "highest_NQR_line_MHz": 6.37}}}, "structure": {"cell": {"a": 4.166, "c": 16.873}, "sites": [["Y", "1a", 0, 0, 0], ["Y", "2g", 0, 0, 0.2634], ["Cu", "1b", 0, 0, 0.5], ["Ga", "1c", 0.5, 0.5, 0], ["Ga", "1d", 0.5, 0.5, 0.5], ["Ga", "2h", 0.5, 0.5, 0.2412], ["Ga", "4i", 0, 0.5, 0.1303], ["Ga", "4i", 0, 0.5, 0.3961]], "relaxed_in": "r²SCAN", "starting_structure": "a calculated one from the Alexandria database"}, "ground_state": {"method": "r²SCAN", "program": "dft", "energy_above_hull_meV_per_atom": 97, "magnetic_order": "none"}, "notes_on_the_results": {"notes": ["At Cu, a coarser mesh of k-points changes the gradient by 17%.", "By Löwdin's projections, Cu's d orbitals hold 9.72 electrons, and dxy + dx²−y² − (dxz + dyz)/2 − dz² is −0.01, with z along the axis of Vzz. These counts move charge from anions to cations, so they compare only between sites with like neighbours, and to about 0.03 electron. A positive imbalance makes Vzz more positive, but uneven p orbitals, which aren't counted, often outweigh it.", "At Y1, Y2, Ga1, Ga2, Ga3, Ga4 and Ga5, a coarser mesh of k-points may change the gradient by up to a quarter, or by 0.04 × 10²¹ V/m² where it is small."]}, "run_times": {"this_property": ["r²SCAN single point with electric field gradients (16 atoms, 676 k-points): 19 s on 16 vCPUs (Intel Xeon).", "r²SCAN single point with electric field gradients (16 atoms, 288 k-points): 60 s on 4 vCPUs (Intel Xeon).", "r²SCAN single point (16 atoms, 288 k-points): 98 s on 4 vCPUs (Intel Xeon).", "Together these used 16 vCPU-minutes."]}}